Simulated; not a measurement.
{"formula": "CdZnGe2P4", "space_group": "I-4", "property": "point defect", "of": {"defect": "Sb on Ge's site", "site": ["Ge", "2d", 0, 0.5, 0.75]}, "method": {"name": "r²SCAN supercell at one k-point, searched from several starting structures in PBEsol, corrected for its size, and set against HSE06's band edges", "program": "VASP 6.6.1, with our DFT code for the band edges and the permittivity, and pydefect 0.10.1 for the correction", "known_error": "Twenty donors' levels were 0.15 eV from measured ones on average, but the seven deeper than 0.1 eV were 0.4 off and the worst 1.4; formation energies were 0.5 eV off for Schottky and Frenkel pairs, nearly all in halides, and a like calculation of neutral oxygen vacancies was 0.8 eV off."}, "notes": ["Charges from +1 to −1 were calculated, in a supercell of 48 atoms whose images lie 10.4 Å apart. There, at one mean-value k-point, away from Γ, VASP relaxed twelve defect structures with PBEsol, and then, with r²SCAN, the best at each charge that the defect held. A relaxation stops, often at its first step in the second functional, once it is predicted to gain under 4 meV more in the first or 8 meV in the second, and that gain is counted. One that runs out of steps may have up to 50 meV left. The size correction (after Kumagai and Oba) uses a static permittivity of 12.8 to 12.9 by axis. Of two sites it is on the one that is lowest at a charge of +1, by 0.03 eV in PBEsol. Its other charges were started only there, and on another site its levels may differ.", "The remaining notes are on the crystal's structure and ground state.", "The gap in r²SCAN is typically 20 to 30% too narrow, by our tests."], "caution": "Some of these results are doubtful; see the notes after them.", "values": {"host_band_gap_eV": 1.84, "stable_charges": [1, 0, -1], "transition_levels": [{"charges": "+1/0", "above_valence_band_eV": 1.36, "below_conduction_band_eV": 0.48}, {"charges": "0/-1", "above_valence_band_eV": 1.7, "below_conduction_band_eV": 0.15}], "formation_energy_with_fermi_level_at_valence_band_top_eV": {"+1": 0.28, "0": 1.64, "-1": 3.33}, "formation_energy_with_fermi_level_in_mid_gap_eV": 1.2, "growth_for_these_energies": {"favours_the_defect": "most", "chemical_potentials_from_elements_at_0_K_eV": {"Sb": 0.0, "Ge": -0.07}, "in_equilibrium_with": ["the phases into which the crystal would decompose, in its place", "elemental Sb", "solid CdGeP₂ from the Materials Project", "solid CdP₂ from the Materials Project"]}, "unpaired_electrons": {"+1": 0, "0": 1, "-1": 0}, "capture_of_a_carrier": {"charge_before": 0, "captures": "hole", "zero_phonon_line_eV": 1.36, "relaxation_energy_eV": 0.26, "mean_phonon_energy_meV": 33, "huang_rhys_factor": 7.9, "classical_barrier_to_nonradiative_capture_eV": 1.17, "emission_peak_if_radiative_eV": 1.1, "emission_width_at_300_K_eV": 0.29}}, "structure": {"cell": {"a": 5.594, "c": 10.817}, "sites": [["Cd", "2a", 0, 0, 0], ["Zn", "2c", 0, 0.5, 0.25], ["Ge", "2b", 0, 0, 0.5], ["Ge", "2d", 0, 0.5, 0.75], ["P", "8g", 0.2311, 0.2379, 0.6302]], "relaxed_in": "r²SCAN", "starting_structure": "a calculated one from the Open Quantum Materials Database"}, "ground_state": {"method": "r²SCAN", "program": "our DFT code", "energy_above_hull_meV_per_atom": 12, "magnetic_order": "none"}, "notes_on_the_results": {"notes": ["Aligned by the mean electrostatic potential, HSE06's valence-band top lies 0.27 eV below r²SCAN's, and its conduction-band bottom 0.19 eV above r²SCAN's, whose gap is 1.38 eV with the supercell's settings. Unless it is said below, a deep level stays put while those edges move, so its depth changes by that edge's shift.", "At a charge of +1, it has 4 P at 2.49 Å, where Ge had 4 P at 2.35 Å. At a charge of 0, with one unpaired electron and 71% of the atoms' spin on three P and one Sb, it has 4 P at 2.56 to 2.60 Å, where Ge had 4 P at 2.35 Å. At a charge of −1, it has 4 P at 2.61 to 2.64 Å, where Ge had 4 P at 2.35 Å, and lies 0.4 Å off the site.", "These energies put the crystal 12 meV per atom above its competing phases of other formulas, which is within the functional's error, so it is taken as level with them, which narrows the chemical potentials' range or fixes them.", "At a charge of 0 the defect can capture a hole from the valence-band top, which frees 1.36 eV. The atoms then move, by 2.2 amu^½ Å in mass-weighted distance, and give 0.26 eV to phonons, so the emission peaks at 1.10 eV. Of that relaxation, 0.03 eV is the correction for the cell's size, mostly for the ions' polarisation beyond it. The motion and its forces are only those within the cell. By the forces that set off that motion, the phonons' mean energy is 33 meV, and so the Huang–Rhys factor is 7.9. That makes the band 0.22 eV wide at half its height in the cold, and 0.29 eV at 300 K. The two states' parabolas cross 1.2 eV up, which is the classical barrier to capture without light. Any error in HSE06's gap passes into these energies. Stiff modes rule the phonons' mean energy, so the Huang–Rhys factor is a lower bound. In our tests in GaN, this method's emission peaks were 0.15 to 0.9 eV too low.", "These further numbers aren't settled. At a charge of 0 the search for a trapped electron found one that is bound by 0.49 eV, but only 21% of it lies on its leading atom. The distortion that traps the electron costs 0.27 eV, so that its light would peak at 1.09 eV.", "The level (0/−1) lies inside r²SCAN's own conduction band, and would leave the gap if it moved with that edge to HSE06's. Only the nearest neighbours are listed, so longer bonds may be left out."]}, "run_times": {"this_property": ["Our DFT code, r²SCAN single point (8 atoms, 4×4×4 k-mesh): 5 s on 4 vCPUs (Intel Xeon 6975P-C).", "Our DFT code, HSE06 single point with band energies (8 atoms, 5×5×5 k-mesh, bands at 2 k-points): 71 s on 16 vCPUs (AMD EPYC).", "Our DFT code, r²SCAN single point with band energies (8 atoms, 128 k-points, bands at 4 k-points): 6 s on 4 vCPUs (AMD EPYC).", "Our DFT code, r²SCAN DFPT Γ-point phonons, permittivity and Born charges with their ground state (8 atoms, 128 k-points, 9×9×9 k-mesh for the density and further k-points of its own for the field's response): 1.7 min on 16 vCPUs (AMD EPYC).", "pydefect, finite-size charge corrections, 17 runs: 2 to 4 s each on 4 vCPUs (AMD EPYC), summing to 51 s.", "Its runs, timed or not, include those on the perfect crystal, and any on an element, but not those behind its hull of competing phases."]}}